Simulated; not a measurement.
{"formula": "Cd2BeO3", "space_group": "Cmc2_1", "property": "point defect", "of": {"defect": "interstitial O"}, "method": {"name": "DD-RSH-CAM supercell at one k-point, with the atoms held where r²SCAN left them after a search in PBEsol, and corrected for its size", "program": "VASP 6.6.1, with our DFT code for the band gap and the permittivities, and pydefect 0.10.1 for the correction"}, "notes": ["Charges from +2 to −2 were calculated, in a supercell of 72 atoms whose images lie 9.9 Å apart. There, at one mean-value k-point, away from Γ, VASP relaxed 16 defect structures with PBEsol, and then, with r²SCAN, the best at each charge that the defect held. A relaxation stops, often at its first step in the second functional, once it is predicted to gain under 4 meV more in the first or 8 meV in the second, and that gain is counted. One that runs out of steps may have up to 50 meV left. The size correction (after Kumagai and Oba) uses a static permittivity of 9.6 to 14.1 by axis.", "Each charge's spin was chosen at a k-point that splits degenerate levels, and in PBEsol unless another came close there, so a higher one may be the true one. Only its likeliest places were calculated, so a lower one may have been missed. Only the nearest neighbours are listed, so longer bonds may be left out.", "In our tests on nine oxides of Zn, Cd or main-group metals, DD-RSH-CAM's gap was always wider than the measured one, by 0.7 eV on average. So this gap may be too wide, and levels may lie nearer one edge or both than is given.", "The remaining notes are on the crystal's structure and ground state.", "The gap of an oxide of Zn, Cd, In or tetravalent Sn in r²SCAN is often half the real one."], "caution": "Some of these results are doubtful; see the notes after them.", "structure": {"cell": {"a": 10.066, "b": 5.78, "c": 4.972}, "sites": [["Cd", "8b", 0.1554, 0.186, 0], ["Be", "4a", 0, 0.3484, 0.4795], ["O", "4a", 0, 0.4127, 0.1562], ["O", "8b", 0.1367, 0.1936, 0.5453]], "relaxed_in": "r²SCAN", "starting_structure": "a calculated one from the Alexandria database"}, "values": {"host_band_gap_eV": 3.1, "stable_charges": [2, 1, 0], "transition_levels": [{"charges": "+2/+1", "above_valence_band_eV": 0.36, "below_conduction_band_eV": 2.74}, {"charges": "+1/0", "above_valence_band_eV": 1.32, "below_conduction_band_eV": 1.78}]}, "ground_state": {"method": "r²SCAN", "program": "our DFT code", "energy_above_hull_meV_per_atom": 82, "magnetic_order": "none"}, "notes_on_the_results": {"notes": ["VASP then ran DD-RSH-CAM on five of the defect's structures and on the perfect cell, with the atoms held. Those are the states that were stable in r²SCAN or might become so, and the hybrid hasn't tested any other charge. The valence-band top is the perfect cell's highest level, moved by r²SCAN's step from its k-point to the true top, and the gap of 3.1 eV is DD-RSH-CAM's by our DFT code. DD-RSH-CAM's share of exact exchange falls from 100% at short range to 22% at long range, which is the inverse of the crystal's electronic permittivity, and is half way between at 0.3 Å.", "As the Fermi level rises through the gap, the defect's charge goes from +2 to +1, then 0. (+2/+1) lies 0.36 eV above the valence-band top and 2.74 eV below the conduction-band bottom. (+1/0) lies 1.32 eV above the valence-band top and 1.78 eV below the conduction-band bottom. No negative state was found to be stable in the gap.", "Counting from the valence-band top, the study from r²SCAN's energies, in HSE06's gap of 2.1 eV, has (+1/0) at 0.78 eV. That puts (+1/0) 1.36 eV below HSE06's conduction-band bottom.", "At a charge of 0, it has 1 O at 1.47 Å. At a charge of +1, with one unpaired electron and 81% of the atoms' spin on two O, it has 1 O at 1.37 Å, and one Cd atom has moved 0.7 Å away from it. At a charge of +2, it has 2 O at 1.51 Å.", "At a charge of +1, DD-RSH-CAM leaves a force of 2.8 eV/Å, net of any in the perfect cell, on an atom, so that state might gain up to some tenths of an eV by relaxing."], "on_the_method": {"known_error": "This sort of defect wasn't checked systematically, but donors' levels deeper than 0.1 eV were 0.4 eV from measured ones on average, and anion vacancies' 0.2 eV."}}, "run_times": {"this_property": ["Our DFT code, r²SCAN DFPT permittivity and Born charges with their ground state (12 atoms, 160 k-points, further k-points of its own for the field's response): 65 s on 16 vCPUs (AMD EPYC).", "Our DFT code, RPA@r²SCAN dielectric matrix at one q-point with its ground state (12 atoms, 4 k-points, 1,298 empty bands, 150 eV screening cutoff): 11 s on 16 vCPUs (AMD EPYC).", "Our DFT code, DD-RSH-CAM single point (12 atoms, 150 k-points): 42 s on 16 vCPUs (Intel Xeon 6975P-C).", "Our DFT code, DD-RSH-CAM's screened stand-in single point with band energies (12 atoms, 150 k-points, bands at 3 k-points): 1.8 min on 16 vCPUs (Intel Xeon).", "Our DFT code, r²SCAN single point (12 atoms, 72 k-points): 12 s on 4 vCPUs (Intel Xeon Platinum 8259CL).", "Our DFT code, HSE06 single point with band energies (12 atoms, 150 k-points, bands at 3 k-points): 47 s on 16 vCPUs (AMD EPYC).", "Our DFT code, r²SCAN single point with band energies (12 atoms, 150 k-points, bands at 4 k-points): 7 s on 4 vCPUs (AMD EPYC 9R45).", "Our DFT code, r²SCAN DFPT Γ-point phonons, permittivity and Born charges with their ground state (12 atoms, 160 k-points, further k-points of its own for the field's response): 1.7 min on 16 vCPUs (AMD EPYC).", "pydefect, finite-size charge corrections, 19 runs: 2 to 5 s each on 4 vCPUs, summing to 56 s.", "Its runs, timed or not, include those on the perfect crystal, and the semilocal search for the defect's structures."]}}